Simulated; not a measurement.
{"formula": "Sr7Ir4O19", "space_group": "P-1", "property": "refractive index and optical absorption", "method": {"name": "r²SCAN by independent particles, moved to HSE06's gap, without excitons, local fields, phonons or spin–orbit coupling", "program": "dft", "known_error": "We have no test on magnets, and in our tests on 54 other crystals with direct gaps over 1.2 eV, it missed the refractive index measured below the gap by 3% on average."}, "notes": ["Spin–orbit coupling, which is left out, may change the gap and this spectrum.", "The onsets share the error of HSE06's gap. In our one test on a magnet of a 4d or 5d metal HSE06's gap was about 2 eV wider than the measured one, and in 44 magnetic insulators of 3d metals it missed by 0.7 eV on average.", "The remaining notes are on the crystal's structure and ground state.", "With spin–orbit coupling a gap in r²SCAN is usually too narrow, so it needn't be nearer the real one than the gap without.", "The magnetic orders were compared without spin–orbit coupling, which is strong on Ir, and can change which is lowest.", "r²SCAN can choose the wrong magnetic order, or give one to a crystal that really has none."], "caution": "Some of these results are doubtful; see the notes after them.", "values": {"refractive_index_at_long_wavelengths": 2.62, "electronic_permittivity": 6.89, "refractive_index_at_589_nm": 3.54, "refractive_index_at_589_nm_by_polarisation": {"at 36° from c": 3.03, "at 7° from a": 3.55, "at 31° from b": 4.01}, "birefringence_at_long_wavelengths": 0.145, "birefringence_at_589_nm": 0.984, "abbe_number": null, "onset_of_direct_absorption_at_1_per_μm_eV": 1.92, "onset_above_band_gap_eV": 0.03, "onset_of_direct_absorption_at_10_per_μm_eV": 1.97, "direct_absorption_at_589_nm_per_μm": 16, "efficiency_of_an_ideal_solar_cell_0.5_μm_thick_by_direct_absorption_percent": 24.1}, "structure": {"cell": {"a": 5.528, "b": 7.363, "c": 10.489, "alpha": 97.71, "beta": 90.8, "gamma": 111.53}, "sites": [["Sr", "1a", 0, 0, 0], ["Sr", "2i", 0.087, 0.1628, 0.6634], ["Sr", "2i", 0.2887, 0.5845, 0.9095], ["Sr", "2i", 0.3593, 0.7116, 0.5433], ["Ir", "2i", 0.1695, 0.3376, 0.2801], ["Ir", "2i", 0.4698, 0.9328, 0.179], ["O", "1d", 0.5, 0, 0], ["O", "2i", 0.0072, 0.4964, 0.663], ["O", "2i", 0.1179, 0.2138, 0.4369], ["O", "2i", 0.1248, 0.7696, 0.1323], ["O", "2i", 0.1607, 0.8851, 0.7872], ["O", "2i", 0.1849, 0.397, 0.1108], ["O", "2i", 0.3755, 0.1695, 0.2162], ["O", "2i", 0.3975, 0.2619, 0.8739], ["O", "2i", 0.4524, 0.9084, 0.3546], ["O", "2i", 0.4909, 0.5245, 0.3465]], "relaxed_in": "r²SCAN", "starting_structure": "a guess, made by putting other elements into another crystal's structure, and relaxing or resizing it with learned potentials"}, "ground_state": {"method": "r²SCAN", "program": "dft", "energy_above_hull_meV_per_atom": 0, "magnetic_order": "antiferromagnetic"}, "notes_on_the_results": {"notes": ["Every transition is moved up by 1.14 eV, which makes the least direct gap 1.92 eV, as in HSE06. The band gap in HSE06 is 1.89 eV, and without phonons nothing is absorbed between the two.", "The transition across r²SCAN's least direct gap is weak: its Kane energy 2|p|²/m is 0.01 eV, as a mean over polarisations. The first transition at that point whose mean Kane energy is 1 eV or more lies 1.87 eV higher. But absorption is strong just above that gap, so the transition across the least direct gap doesn't describe the edge.", "The polarisations' onsets lie close together: their spread, from where one reaches 1 per μm to where all do, is 0.01 eV.", "Up to 9 eV, the mean ε₂, smoothed, has peaks of 8.0 at 2.4 eV, 8.5 at 3.8 eV and 5.9 at 8.3 eV.", "Light of 589 nm lies above the direct gap, so the index there is the real part of a complex one, which we haven't tested and which can change fast with the wavelength. The mean index doesn't rise from 656 nm to 486, where it is 3.42 and 2.44, so it has no Abbe number.", "Sunlight (AM1.5G) offers 17.2 mA/cm² above the band gap of 1.89 eV, of which a film 500 nm thick on a mirror, with no reflection at its front, absorbs 16.4. With only the radiative loss of a perfect absorber with that gap, a film's efficiency would be 24.1%. That is as uncertain as the absorption near the edge.", "The shift exceeds the gap that it corrects, so the strength of the absorption near the edge is uncertain. Where that absorption is strong, the index is uncertain too, even at long wavelengths. In a magnet one shift for all transitions is crude, and those within an ion's own shell, which colour many such crystals, are missing. If p, d or f levels of Ir form a band edge, spin–orbit coupling mixes them, which can brighten a weak or forbidden transition, though not one that parity forbids.", "The remaining notes are on the crystal's structure and ground state.", "The crystal's relaxation began in space group C2/m with 30 atoms in the primitive cell, and didn't keep that symmetry.", "The ground state's band edges weren't searched for again with spin–orbit coupling, so its gap with that may be too wide.", "Without a U, the gap in r²SCAN of a compound with moments on an open d shell can be several times too narrow."]}, "run_times": {"this_property": ["HSE06 single point with band energies (60 atoms, 8 k-points, bands at 3 k-points, spin-polarised): 91 s on 32 vCPUs (AMD EPYC).", "r²SCAN single point with independent-particle optics, 2 runs (60 atoms, 60 k-points, spin-polarised): 3.8 min (1 k-point for the optics, 185 empty bands) and 2.2 h (281 empty bands) on 16 vCPUs (AMD EPYC).", "Together these used 37 vCPU-hours."]}}